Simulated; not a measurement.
{"formula": "Ca6Au3N", "space_group": "P2_1/c", "property": "plasma frequency and Fermi velocity", "method": {"name": "r²SCAN", "program": "The DFT code and BoltzTraP2 26.3.1", "known_error": "In our tests on 28 metals, its plasma frequencies missed the measured ones by 13% in the median and were mostly too high, most of all in the magnets Fe and FeSn, at 1.7 and 2.6 times the measured."}, "notes": ["BoltzTraP2 interpolated the bands from 2288 irreducible k-points. The sums over the Fermi surface are at 300 K, without spin–orbit coupling. The plasma frequency is Drude's, unscreened. All electrons are taken to have one mean free path λ, which isn't calculated. Correlations that make electrons heavier are left out."], "structure": {"cell": {"a": 6.882, "b": 7.539, "c": 11.838, "beta": 122.61}, "sites": [["Ca", "4e", 0.1538, 0.1642, 0.4472], ["Ca", "4e", 0.2854, 0.7131, 0.438], ["Ca", "4e", 0.3992, 0.0381, 0.2723], ["Au", "2a", 0, 0, 0], ["Au", "4e", 0.2023, 0.095, 0.7431], ["N", "2d", 0.5, 0, 0.5]], "relaxed_in": "r²SCAN", "starting_structure": "a calculated one from the Alexandria database"}, "values": {"plasma_frequency_eV": 1.47, "rms_fermi_velocity_1e5_m_per_s": 2.41, "resistivity_times_mean_free_path_1e-16_ohm_m2": 59.1, "lowest_plasma_frequency_eV": 1.37, "highest_plasma_frequency_eV": 1.55, "resistivity_times_mean_free_path_along_best_axis_1e-16_ohm_m2": 53.7, "resistivity_times_mean_free_path_along_worst_axis_1e-16_ohm_m2": 71.9}, "ground_state": {"method": "r²SCAN", "program": "dft", "energy_above_hull_meV_per_atom": 49, "magnetic_order": "none"}, "notes_on_the_results": {"notes": ["The plasma frequency is 1.55 eV at 13° from c, 1.48 along b and 1.37 at 13° from the normal to the bc plane, with a root mean square of 1.47. On their own k-mesh, these sums have 0.37 states per eV and atom at the Fermi level.", "The resistivity times λ is 53.7 × 10⁻¹⁶ Ω m² at 10° from the normal to the ab plane, 54.9 along b and 71.9 at 10° from a, with a harmonic mean of 59.1."]}, "run_times": {"this_property": ["r²SCAN single point with band energies, 11 runs (20 atoms, 96 k-points): from 22 s (bands at 52 k-points) to 80 s (bands at 860 k-points) on 16 vCPUs (AMD EPYC), summing to 10 min.", "BoltzTraP2, band interpolation and Boltzmann transport, 5 runs (20 atoms, 8 bands): from 3 s (52 irreducible k-points) to 25 s (2,288 irreducible k-points) on 4 vCPUs (AMD EPYC), summing to 39 s.", "Together these used 2.7 vCPU-hours."]}}